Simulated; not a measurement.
{"formula": "Ga2TeSeS", "space_group": "Cc", "property": "lattice thermal conductivity", "of": {"temperature_K": 600}, "method": {"name": "the phonons' Boltzmann equation with three-phonon, four-phonon and isotope scattering, and wave-like tunnelling between branches, on forces from r²SCAN+rVV10", "program": "The DFT code, phono3py 4.13 and FourPhonon 1.3, with our own scripts for the force constants", "known_error": "In our test of r²SCAN near 300 K on 7 crystals with such strongly damped phonons, it was typically a factor of 1.4 from the measured value, and mostly too low."}, "notes": ["Te and S are ordered here on sites with like surroundings, over which a real sample may mix them at random. The conductivity is the ordered model's. Scattering by disorder is left out, so the disordered alloy's may be several times lower, above all where it mixes unlike masses.", "The conductivity is a mean over directions, for the perfect lattice as it is at 0 K, whether or not that survives to this temperature.", "The force constants were fitted to the forces in 142 randomly displaced supercells, with Born charges found by perturbation theory with r²SCAN.", "The strongest bonds set the cubic forces' share, which says little of a loosely held atom.", "The carriers' medians are weighted by the heat that each mode carries, and that of the free path needn't be the product of the other two. These medians follow whichever modes still carry the heat, so more scattering can raise them.", "Branches are counted from the lowest at each wavevector.", "The phonons' mesh has 810 wavevectors, and a listed mode's share of the heat is that of all its equivalent wavevectors together. The modes nearest Γ also stand for the longer waves that the mesh misses, so their shares, and those of the lowest frequencies, depend on the mesh. The four-phonon rates are sampled at random, so the lifetime and share of a mode that is scattered mostly that way can be far off.", "Tunnelling between branches is in the conductivity, and is left out of the shares of the heat and of the medians.", "Wavevectors q are in the reciprocal axes of the conventional cell.", "The values leave out spin–orbit coupling.", "The remaining notes are on the crystal's structure and ground state.", "The gap in r²SCAN+rVV10 is typically 20 to 30% too narrow, by our tests."], "caution": "Some of these results are doubtful; see the notes after them.", "structure": {"cell": {"a": 11.679, "b": 7.116, "c": 7.424, "beta": 120.84}, "sites": [["Ga", "4a", 0, 0.0506, 0], ["Ga", "4a", 0.1727, 0.393, 0.5125], ["Te", "4a", 0.0193, 0.4083, 0.106], ["Se", "4a", 0.2068, 0.1002, 0.6764], ["S", "4a", 0.3682, 0.4356, 0.133]], "relaxed_in": "r²SCAN+rVV10", "starting_structure": "a calculated one from the Open Quantum Materials Database"}, "values": {"conductivity_W_per_m_K": 1.2, "conductivity_by_axis_W_per_m_K": {"a": 1.2, "b": 0.9, "c": 1.5}, "principal_conductivities_W_per_m_K": [0.9, 1.2, 1.5], "isotopically_pure_conductivity_W_per_m_K": 1.2, "conductivity_in_100_nm_grains_W_per_m_K": 0.87, "conductivity_by_axis_within_one_100_nm_grain_W_per_m_K": {"a": 0.89, "b": 0.67, "c": 1.1}, "frequency_below_which_heat_is_carried_in_100_nm_grains_cm-1": {"50%": 33, "90%": 97}, "percent_of_heat_by_the_lowest_three_branches_in_100_nm_grains": 74, "lattice_thermal_diffusivity_mm2_per_s": 0.77, "isochoric_heat_capacity_MJ_per_m3_K": 1.54, "heat_carriers": {"median_free_path_nm": 32, "median_speed_km_per_s": 1.8, "median_lifetime_ps": 16, "percent_of_heat_capacity_that_carries_half_the_heat": 0.49}, "frequency_below_which_heat_is_carried_cm-1": {"50%": 27, "90%": 82}, "percent_of_heat_by_frequency_cm-1": {"0 to 20": 27, "20 to 40": 47, "40 to 60": 10, "60 to 80": 5, "80 to 100": 4, "100 to 120": 2, "over 120": 5}, "percent_of_heat_by_branch": {"1": 27, "2": 33, "3": 22, "4": 2, "5": 1, "6": 1, "7 to 30": 14}, "modes_that_carry_the_most_heat": [{"branch": 3, "at": "q = (1/5, 0, −1/9)", "equivalent_wavevectors": 2, "frequency_cm-1": 22, "speed_km_per_s": 3.4, "lifetime_ps": 37, "percent_of_heat": 3.0}, {"branch": 3, "at": "q = (1/5, 1/9, −1/9)", "equivalent_wavevectors": 4, "frequency_cm-1": 27, "speed_km_per_s": 3.3, "lifetime_ps": 22, "percent_of_heat": 2.7}, {"branch": 3, "at": "q = (0, 1/9, 1/9)", "equivalent_wavevectors": 4, "frequency_cm-1": 30, "speed_km_per_s": 3.7, "lifetime_ps": 17, "percent_of_heat": 2.6}, {"branch": 2, "at": "q = (0, 1/9, 1/9)", "equivalent_wavevectors": 4, "frequency_cm-1": 15, "speed_km_per_s": 1.9, "lifetime_ps": 60, "percent_of_heat": 2.4}, {"branch": 3, "at": "q = (1/5, 0, 0)", "equivalent_wavevectors": 2, "frequency_cm-1": 24, "speed_km_per_s": 3.4, "lifetime_ps": 26, "percent_of_heat": 2.2}, {"branch": 2, "at": "q = (1/5, 1/9, −1/9)", "equivalent_wavevectors": 4, "frequency_cm-1": 18, "speed_km_per_s": 2.1, "lifetime_ps": 40, "percent_of_heat": 2.0}, {"branch": 2, "at": "q = (0, 1/9, 0)", "equivalent_wavevectors": 2, "frequency_cm-1": 12, "speed_km_per_s": 2.2, "lifetime_ps": 68, "percent_of_heat": 2.0}, {"branch": 2, "at": "q = (1/5, 0, −1/9)", "equivalent_wavevectors": 2, "frequency_cm-1": 14, "speed_km_per_s": 2.2, "lifetime_ps": 58, "percent_of_heat": 2.0}], "heat_capacity_weighted_anharmonic_linewidth_percent_of_frequency": 4.1, "that_linewidth_without_four_phonon_scattering_percent": 2.3, "cubic_forces_at_classical_thermal_displacements_percent_of_harmonic": 26, "four_phonon_percent_of_heat_carrying_phonons_scattering": 35, "tunnelling_percent_of_conductivity": 11}, "ground_state": {"method": "r²SCAN+rVV10", "program": "dft", "energy_above_hull_meV_per_atom": 45, "magnetic_order": "none"}, "notes_on_the_results": {"notes": ["The direction of the lowest principal value lies along b.", "The conductivity would be 73% higher without four-phonon scattering, and unchanged in the relaxation-time approximation. The rise without four-phonon scattering is more than those collisions' share suggests, partly since it rests on modes with little other scattering, which are sampled coarsely.", "Our own correction for the longest sound waves, which phono3py's mesh samples poorly, gives 14% of the conductivity.", "The grains' walls are taken to scatter every phonon. The conductivity in grains includes 0.14 W/(m K) of tunnelling, which was calculated again with the walls' scattering added to the modes' widths. The values by axis within one grain include tunnelling.", "Tunnelling isn't calculated again for the mean values without four-phonon scattering and with one isotope of each element, but is held at 0.14 W/(m K).", "By the fitted force constants, the lowest optical mode at Γ is 47 cm⁻¹, with 61% of its kinetic energy on Se, 23% on Te and 16% on Ga; and the lowest mode of the waves that double the cell, at the zone-boundary point q = (1, 0, 0), is 36 cm⁻¹, with 53% of its kinetic energy on Se, 25% on Te and 18% on Ga. Under 40 cm⁻¹ the fit can be off by tens of cm⁻¹, and can hide a weak instability. A mode can be low because its atoms are heavy, so these shares needn't show which atom is held most loosely.", "At 600 K its phonons are strongly damped. Heat then also shifts their frequencies, which is left out, and can change the value by a third or more.", "A separate calculation of its harmonic spectrum, by frozen waves, found no imaginary mode at its own wavevectors."]}, "run_times": {"this_property": ["Drawing of randomly displaced supercells: 2 s on 4 vCPUs (AMD EPYC).", "r²SCAN+rVV10 single point, 146 runs: from 7 s (30 atoms, 9 k-points) to 43 s (50 atoms, 2×2×2 k-mesh) on 16 vCPUs (Intel Xeon), summing to 43 min.", "r²SCAN DFPT permittivity and Born charges with their ground state (10 atoms, 60 k-points, further k-points of its own for the field's response): 50 s on 16 vCPUs (Intel Xeon).", "phono3py and FourPhonon, phonon Boltzmann transport with three-phonon scattering and randomly sampled four-phonon processes, after a fit of force constants to given forces (10 atoms, 810 three-phonon q-points): 5.2 min on 16 vCPUs (AMD EPYC).", "Together these used 13 vCPU-hours."]}}